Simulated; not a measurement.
{"formula": "C26H22N6", "space_group": "P-1", "property": "refractive index and optical absorption", "method": {"name": "r²SCAN+rVV10 by independent particles, moved to HSE06's gap, without excitons, local fields, phonons or spin–orbit coupling", "program": "dft", "known_error": "In our tests on three crystals of molecules or rare-gas atoms the refractive index was 6 to 9% too high, partly because their relaxed cells are denser than the measured ones."}, "notes": ["Local fields, which are strong in a molecule or a molecular ion, would lower the index most along its bonds, and can halve the birefringence.", "The onsets rest on HSE06's gap, which is too narrow in such crystals, and leave out excitons, which lower a real edge and so take back much of that error, or reverse it. In our two tests, that gap lay 0.3 and 0.4 eV above the measured edge of absorption.", "The remaining notes are on the crystal's structure and ground state.", "In a crystal of molecules, the gap in r²SCAN+rVV10 was typically 35 to 45% narrower than by G₀W₀ in our tests."], "structure": {"cell": {"a": 5.501, "b": 7.764, "c": 11.705, "alpha": 97.44, "beta": 103.01, "gamma": 91.71}, "sites": [["C", "2i", 0.0212, 0.3976, 0.1832], ["C", "2i", 0.0239, 0.3078, 0.2789], ["C", "2i", 0.018, 0.0865, 0.8629], ["C", "2i", 0.0164, 0.9837, 0.5602], ["C", "2i", 0.1324, 0.9223, 0.3708], ["C", "2i", 0.1501, 0.8829, 0.2505], ["C", "2i", 0.1939, 0.8614, 0.6039], ["C", "2i", 0.1922, 0.7842, 0.7129], ["C", "2i", 0.195, 0.6077, 0.9061], ["C", "2i", 0.3223, 0.8285, 0.4329], ["C", "2i", 0.3637, 0.3722, 0.6264], ["C", "2i", 0.4092, 0.7872, 0.802], ["C", "2i", 0.4093, 0.7018, 0.8991], ["H", "2i", 0.0006, 0.046, 0.1174], ["H", "2i", 0.0264, 0.8247, 0.0656], ["H", "2i", 0.1877, 0.4722, 0.1789], ["H", "2i", 0.1943, 0.3087, 0.3472], ["H", "2i", 0.2131, 0.1116, 0.8606], ["H", "2i", 0.1973, 0.5405, 0.9819], ["H", "2i", 0.2129, 0.3233, 0.5503], ["H", "2i", 0.2902, 0.3938, 0.7055], ["H", "2i", 0.4446, 0.4947, 0.6108], ["H", "2i", 0.4237, 0.2915, 0.0304], ["H", "2i", 0.4244, 0.1406, 0.2047], ["N", "2i", 0.3425, 0.7843, 0.244], ["N", "2i", 0.3545, 0.7945, 0.5441], ["N", "2i", 0.45, 0.755, 0.3547]], "relaxed_in": "r²SCAN+rVV10", "starting_structure": "a measured one from the Crystallography Open Database"}, "values": {"refractive_index_at_long_wavelengths": 1.91, "electronic_permittivity": 3.66, "refractive_index_at_589_nm": 2.03, "refractive_index_at_589_nm_by_polarisation": {"at 34° from b": 1.71, "at 40° from a": 2.08, "at 15° from c": 2.26}, "birefringence_at_long_wavelengths": 0.41, "birefringence_at_589_nm": 0.549, "abbe_number": 7.6, "onset_of_direct_absorption_at_1_per_μm_eV": 3.05, "onset_above_band_gap_eV": 0.11, "onset_of_direct_absorption_at_10_per_μm_eV": 3.09, "direct_absorption_at_589_nm_per_μm": 0, "efficiency_of_an_ideal_solar_cell_0.5_μm_thick_by_direct_absorption_percent": 3.3}, "ground_state": {"method": "r²SCAN+rVV10", "program": "dft", "energy_above_hull_meV_per_atom": 201, "magnetic_order": "none"}, "notes_on_the_results": {"notes": ["Every transition is moved up by 0.66 eV, which makes the least direct gap 3.05 eV, as in HSE06. The band gap in HSE06 is 2.94 eV, and without phonons nothing is absorbed between the two.", "The transition across r²SCAN+rVV10's least direct gap, at Γ, is weak: its Kane energy 2|p|²/m is 0.65 eV, as a mean over polarisations. The first transition at that point whose mean Kane energy is 1 eV or more lies 0.36 eV higher. But absorption is strong just above that gap, so the transition across the least direct gap doesn't describe the edge.", "Some polarisation reaches 1 per μm at 3.05 eV, and at 3.18 eV all of them do, a spread of 0.13 eV. The first polarisation lies at 52° from a and the last at 32° from a, 82° apart.", "Up to 10 eV, the mean ε₂, smoothed by 0.1 eV, has 6 peaks, of which the lowest in energy and the most prominent are 5.4 at 3.3 eV, 4.3 at 4.7 eV, 4.2 at 5.5 eV and 6.0 at 6.0 eV.", "Sunlight (AM1.5G) offers 2.2 mA/cm² above the band gap of 2.94 eV, of which a film 500 nm thick on a mirror, with no reflection at its front, absorbs 1.4 by direct transitions. With only the radiative loss of a perfect absorber with that gap, a film's efficiency would be 3.3%.", "The remaining notes are on the crystal's structure and ground state.", "Its volume ends 10% smaller than in the measured structure from which it began. The calculation leaves out thermal and zero-point expansion."]}, "run_times": {"this_property": ["HSE06 single point with band energies (54 atoms, 20 k-points, bands at 6 k-points): 23 s on 32 vCPUs (AMD EPYC).", "r²SCAN+rVV10 single point with independent-particle optics (54 atoms, 36 k-points, 201 bands, k·p interpolation between the k-points): 30 s on 16 vCPUs (AMD EPYC).", "r²SCAN+rVV10 single point with independent-particle optics (54 atoms, 36 k-points, 1 k-point for the optics, 69 empty bands): 23 s on 16 vCPUs (AMD EPYC).", "Together these used 26 vCPU-minutes."]}}